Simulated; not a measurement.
{"formula": "SrCa5O6", "space_group": "C2/m", "property": "infrared spectrum", "method": {"name": "r²SCAN, from the harmonic vibrations at Γ and the Born charges", "program": "dft", "known_error": "In our tests of r²SCAN on 200 measured infrared and Raman lines of 41 crystals, half of the frequencies were within 1.6% and nine in ten within 7%, soft ones worst, but no intensity was compared with a measurement."}, "notes": ["By symmetry, the optical modes are 7Ag + 8Bg, seen in Raman spectra alone; and 7Au + 11Bu, seen in infrared spectra alone.", "Only a few kinds of bond are examined in naming a mode's motion, so it may also stretch others.", "The lines are at their harmonic, transverse frequencies. Stability away from Γ wasn't calculated. Intensities are areas, averaged over directions and for a mole of the formula as it's written. A relative one has the largest as 100, and is null where symmetry forbids the line. Brackets give the direction of the field that is absorbed. Only the main shares of the kinetic energy are given.", "The remaining notes are on the crystal's structure and ground state.", "The gap in r²SCAN is typically 20 to 30% too narrow, by our tests."], "caution": "Some of these results are doubtful; see the notes after them.", "structure": {"cell": {"a": 5.954, "b": 10.314, "c": 5.949, "beta": 109.48}, "sites": [["Sr", "2a", 0, 0, 0], ["Ca", "2d", 0, 0.5, 0.5], ["Ca", "4g", 0, 0.3334, 0], ["Ca", "4h", 0, 0.1683, 0.5], ["O", "4i", 0.2582, 0, 0.7435], ["O", "8j", 0.2433, 0.3281, 0.7462]], "relaxed_in": "r²SCAN", "starting_structure": "a calculated one from the Alexandria database"}, "values": {"infrared_active_lines": 18, "strongest_line_cm-1": 242, "its_intensity_km_per_mol": 1643, "total_intensity_km_per_mol": 8204, "highest_polar_longitudinal_frequency_cm-1": 552, "lines": [{"frequency_cm-1": 153, "symmetry": "Bu (⊥ b)", "relative_intensity": 1, "raman_active": false, "kinetic_energy": "Sr 55%, Ca 41%"}, {"frequency_cm-1": 158, "symmetry": "Au (∥ b)", "relative_intensity": 0, "raman_active": false, "kinetic_energy": "Ca 57%, Sr 41%"}, {"frequency_cm-1": 161, "symmetry": "Bu (⊥ b)", "relative_intensity": 1, "raman_active": false, "kinetic_energy": "Sr 53%, Ca 43%"}, {"frequency_cm-1": 189, "symmetry": "Bu (⊥ b)", "relative_intensity": 5, "raman_active": false, "kinetic_energy": "Ca 82%"}, {"frequency_cm-1": 189, "symmetry": "Bg", "relative_intensity": null, "raman_active": true, "kinetic_energy": "Ca 100%"}, {"frequency_cm-1": 204, "symmetry": "Bg", "relative_intensity": null, "raman_active": true, "kinetic_energy": "Ca 99%"}, {"frequency_cm-1": 217, "symmetry": "Au (∥ b)", "relative_intensity": 2, "raman_active": false, "kinetic_energy": "Ca 68%, Sr 27%"}, {"frequency_cm-1": 240, "symmetry": "Ag", "relative_intensity": null, "raman_active": true, "kinetic_energy": "Ca 97%"}, {"frequency_cm-1": 242, "symmetry": "Au (∥ b)", "relative_intensity": 87, "raman_active": false, "kinetic_energy": "O 51%, Ca 46%", "motion": "stretches Ca–O"}, {"frequency_cm-1": 242, "symmetry": "Bu (⊥ b)", "relative_intensity": 100, "raman_active": false, "kinetic_energy": "O 73%, Ca 25%", "motion": "stretches Ca–O"}, {"frequency_cm-1": 248, "symmetry": "Bu (⊥ b)", "relative_intensity": 57, "raman_active": false, "kinetic_energy": "Ca 72%, O 23%", "motion": "stretches Ca–O"}, {"frequency_cm-1": 251, "symmetry": "Bu (⊥ b)", "relative_intensity": 64, "raman_active": false, "kinetic_energy": "Ca 52%, O 37%", "motion": "stretches Ca–O"}, {"frequency_cm-1": 252, "symmetry": "Bg", "relative_intensity": null, "raman_active": true, "kinetic_energy": "Ca 95%"}, {"frequency_cm-1": 276, "symmetry": "Au (∥ b)", "relative_intensity": 52, "raman_active": false, "kinetic_energy": "Ca 71%, O 26%", "motion": "stretches Ca–O"}, {"frequency_cm-1": 281, "symmetry": "Bg", "relative_intensity": null, "raman_active": true, "kinetic_energy": "O 83%, Ca 17%", "motion": "stretches Ca–O"}, {"frequency_cm-1": 282, "symmetry": "Bu (⊥ b)", "relative_intensity": 43, "raman_active": false, "kinetic_energy": "O 52%, Ca 46%", "motion": "stretches Ca–O"}, {"frequency_cm-1": 285, "symmetry": "Ag", "relative_intensity": null, "raman_active": true, "kinetic_energy": "O 66%, Ca 34%", "motion": "stretches Ca–O"}, {"frequency_cm-1": 289, "symmetry": "Bg", "relative_intensity": null, "raman_active": true, "kinetic_energy": "O 51%, Ca 49%", "motion": "stretches Ca–O"}, {"frequency_cm-1": 293, "symmetry": "Ag", "relative_intensity": null, "raman_active": true, "kinetic_energy": "Ca 64%, O 36%"}, {"frequency_cm-1": 297, "symmetry": "Bu (⊥ b)", "relative_intensity": 11, "raman_active": false, "kinetic_energy": "O 59%, Ca 34%"}, {"frequency_cm-1": 307, "symmetry": "Au (∥ b)", "relative_intensity": 16, "raman_active": false, "kinetic_energy": "O 96%", "motion": "stretches Ca–O"}, {"frequency_cm-1": 325, "symmetry": "Bg", "relative_intensity": null, "raman_active": true, "kinetic_energy": "O 68%, Ca 32%"}, {"frequency_cm-1": 330, "symmetry": "Ag", "relative_intensity": null, "raman_active": true, "kinetic_energy": "O 96%"}, {"frequency_cm-1": 343, "symmetry": "Bg", "relative_intensity": null, "raman_active": true, "kinetic_energy": "O 93%"}, {"frequency_cm-1": 349, "symmetry": "Bu (⊥ b)", "relative_intensity": 31, "raman_active": false, "kinetic_energy": "O 93%"}, {"frequency_cm-1": 355, "symmetry": "Bu (⊥ b)", "relative_intensity": 3, "raman_active": false, "kinetic_energy": "Ca 91%"}, {"frequency_cm-1": 359, "symmetry": "Bg", "relative_intensity": null, "raman_active": true, "kinetic_energy": "O 99%"}, {"frequency_cm-1": 360, "symmetry": "Bu (⊥ b)", "relative_intensity": 19, "raman_active": false, "kinetic_energy": "O 96%", "motion": "stretches Sr–O and Ca–O"}, {"frequency_cm-1": 398, "symmetry": "Au (∥ b)", "relative_intensity": 0, "raman_active": false, "kinetic_energy": "O 97%", "motion": "stretches Ca–O"}, {"frequency_cm-1": 402, "symmetry": "Ag", "relative_intensity": null, "raman_active": true, "kinetic_energy": "O 99%"}, {"frequency_cm-1": 412, "symmetry": "Ag", "relative_intensity": null, "raman_active": true, "kinetic_energy": "O 99%"}, {"frequency_cm-1": 413, "symmetry": "Au (∥ b)", "relative_intensity": 9, "raman_active": false, "kinetic_energy": "O 99%"}, {"frequency_cm-1": 479, "symmetry": "Ag", "relative_intensity": null, "raman_active": true, "kinetic_energy": "O 100%"}]}, "ground_state": {"method": "r²SCAN", "program": "dft", "energy_above_hull_meV_per_atom": 19, "magnetic_order": "none"}, "notes_on_the_results": {"notes": ["The second strongest line, at 242 cm⁻¹, is 87% as strong as the strongest, so a small error could make them change places.", "The Born charges, as means over directions and each element's atoms, are 2.45 for Sr, 2.32 for Ca and −2.34 for O."]}, "run_times": {"this_property": ["r²SCAN DFPT Γ-point phonons, permittivity and Born charges with their ground state (12 atoms, 60 k-points, further k-points of its own for the field's response): 26 s on 16 vCPUs (AMD EPYC)."]}}